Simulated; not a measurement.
{"formula": "GdVO4", "space_group": "I4_1/a", "property": "magnetic ground state among collinear orders", "method": {"name": "r²SCAN", "program": "dft", "known_error": "On compounds whose moments are Gd's in our tests, it told rightly whether a magnet has a net moment or is an antiferromagnet in 74 of 88, and gave a net moment to 14 of the 68 antiferromagnets."}, "notes": ["The moments are spins alone, and a site's is that within a sphere whose radius is about 0.4 of its atom's shortest bond.", "In a wide-gap oxide of Ti, V, Nb, Ta, Mo or W, the gap in r²SCAN is typically 0 to 15% below the measured edge of absorption, by our tests."], "caution": "Some of these results are doubtful; see the notes after them.", "values": {"magnetic_order": "antiferromagnetic", "kind_of_order_is_decided_in_this_method": true, "net_moment_μB_per_formula_unit": 0.0, "site_moments_μB": {"Gd": [6.89, -6.89]}, "list_of_orders": [{"order": "the ground state's order (spins opposed in all of the Gd–Gd pairs at 3.81 Å and none at 5.07 Å)", "energy_meV_per_magnetic_atom": -1.0}, {"order": "spins opposed in 3/4 of the Gd–Gd pairs at 3.81 Å and half at 5.07 Å", "energy_meV_per_magnetic_atom": -0.8}, {"order": "spins opposed in half of the Gd–Gd pairs at 3.81 Å and all at 5.07 Å", "energy_meV_per_magnetic_atom": -0.6}, {"order": "spins opposed in half of the Gd–Gd pairs at 3.81 Å and none at 5.07 Å", "energy_meV_per_magnetic_atom": -0.4}, {"order": "parallel spins", "energy_meV_per_magnetic_atom": 0}]}, "structure": {"origin_choice": 2, "cell": {"a": 5.071, "c": 11.372}, "sites": [["Gd", "4a", 0, 0.25, 0.125], ["V", "4b", 0, 0.25, 0.625], ["O", "16f", 0.1408, 0.0016, 0.2952]], "relaxed_in": "r²SCAN", "starting_structure": "a guess, made by putting other elements into a known structure and scaling its cell"}, "ground_state": {"method": "r²SCAN", "program": "dft", "energy_above_hull_meV_per_atom": 22}, "notes_on_the_results": {"notes": ["By their coarse meshes of k-points, the list's energies can be several meV off.", "The crystal's relaxation began in space group C2/c with 12 atoms in the primitive cell, and ended within 0.03 Å of the higher symmetry of space group I4_1/a.", "The crystal lies 22 meV per atom above another structure of this formula, a measured one (COD 1527824) in space group I4_1/amd.", "Spins are opposed in all of the Gd–Gd pairs at 3.81 Å and in none at 5.07 Å. The spins form alternating (001) layers, 2.8 Å apart.", "This is the lowest state found from 11 collinear starts. The list's distances and energies, per Gd, are from rougher runs with fewer k-points, on the structure relaxed from parallel spins. With the two compared states relaxed and with the full k-points, this state lies 1.0 meV per Gd below parallel spins. The list leaves out further states, from −0.3 up."]}}